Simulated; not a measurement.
{"formula": "MoPt2Ag", "space_group": "P4/mmm", "property": "optical response and colour of a metal", "method": {"name": "r²SCAN", "program": "dft", "known_error": "In our tests on 21 metals, its reflectance near 633 nm missed the measured one by 4 percentage points in the median, but by 19 to 28 in copper, TiN and AuAl₂, and in an earlier test by 38 in VN."}, "notes": ["The spectrum is that of independent particles, without local fields or spin–orbit coupling. The free electrons' damping isn't calculated, but taken as 0.1 eV. The transitions between bands are smeared by 0.1 eV, and their lifetimes, which would smooth peaks and dips, are left out.", "A reflectance is a flat surface's at normal incidence, and the colour is that of its mirror reflection in daylight. They and ε are means over polarisations. The film is free-standing and has that mean ε, and the sunlight is AM1.5G. The sphere is far smaller than the wavelength, and a value for a range is a mean over photon energy. The dip is the lowest clear local minimum from 390 to 750 nm, and its place is only rough.", "r²SCAN puts the filled d bands of Ag too high, so any transitions from them begin too low, in a true metal by some tenths of an eV.", "The lowest plasmon is taken as the first energy at which ε₁ rises through zero with an ε₂ under 2, or under 5 if that zero is sharp."], "structure": {"cell": {"a": 2.799, "c": 8.002}, "sites": [["Mo", "1a", 0, 0, 0], ["Pt", "2h", 0.5, 0.5, 0.233], ["Ag", "1b", 0, 0, 0.5]], "relaxed_in": "r²SCAN", "starting_structure": "a calculated one from the Alexandria database"}, "values": {"unscreened_plasma_energy_of_free_electrons_eV": 5.97, "least_unscreened_plasma_energy_over_polarisations_eV": 5.57, "polarisation_of_plasmon_and_onset": "none, as they are those of the mean ε", "lowest_plasmon_eV": null, "interband_onset_eV": null, "reflectance_percent": {"450 nm": 62, "550 nm": 60, "633 nm": 60, "650 nm": 61}, "permittivity_at_633_nm": {"ε1": -2.7, "ε2": 24}, "dip_in_reflectance": {"wavelength_nm": 580, "reflectance_percent": 58}, "interband_ε2": {"0.5 eV": 68, "0.75 eV": 67, "1 eV": 52, "1.25 eV": 42, "1.5 eV": 35, "2 eV": 24, "3 eV": 18, "5 eV": 8.3}, "plasmonic_quality_−ε1/ε2_at_633_nm": 0.11, "colour_CIELAB": {"L*": 82, "a*": -1, "b*": -2, "C*": 2}, "sunlight_absorbed_by_an_opaque_piece_percent": 33, "daylight_through_a_10_nm_film_percent": 15, "width_of_hyperbolic_range_eV": 0.0, "absorption_of_a_small_sphere_in_water_um2_per_um3": {"400 to 700 nm": 12, "700 to 1350 nm": 3.5}, "mean_interband_ε2_from_800_to_2500_nm": 53}, "ground_state": {"method": "r²SCAN", "program": "dft", "energy_above_hull_meV_per_atom": 48, "magnetic_order": "none"}, "notes_on_the_results": {"notes": ["The free electrons' plasma energy is 5.97 eV (6.2 across c and 5.6 along c). The mean ε₁ first rises through zero at 2.08 eV, but with an ε₂ of 25 that is too damped to count as a plasmon. The mean ε has no plasmon up to 24 eV.", "Up to 8 eV, the mean ε₂ of the transitions between bands has a local peak of 29 at 2.3 eV. It is already over 1 at 0.3 eV, the lowest energy that is looked at, so no onset is given.", "At 633 nm, by axis, ε is 0.20 + 28i across c and −8.4 + 17i along c. Depending on the polarisation, it reflects 59% across c and 63% along c, a contrast of 4 points.", "The absorption of a small sphere of it in water has no strong, clear peak between 0.5 and 5 eV, but rises to 64 μm² per μm³ by 5 eV. The sphere's plasmon needs ε₁ near −3.5 and a small ε₂.", "From 3.13 eV to 3.92 eV, ε₁ is negative for one polarisation and positive for another, and that is the widest of several such stretches. But to count as hyperbolic it has to be larger in size than ε₂ in both, and no such range is 0.05 eV wide. Within that stretch it comes nearest at 3.36 eV, where ε is −9.2 + 17i across c and 3.3 + 14i along c."]}, "run_times": {"this_property": ["r²SCAN single point with independent-particle optics (4 atoms, 968 k-points, 484-point k-mesh for the optics, 71 bands, k·p interpolation between the k-points): 44 s on 4 vCPUs (AMD EPYC)."]}}